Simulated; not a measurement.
{"formula": "BiTeI", "space_group": "P3m1", "property": "an insulator's quasiparticle gap, as photoemission measures it", "method": {"name": "G₀W₀, starting from the crystal as relaxed in r²SCAN+rVV10", "program": "dft", "settings": {"start": "PBE"}, "as_run": ["G₀W₀ from PBE, by the DFT code, on the structure that r²SCAN+rVV10 relaxed in the DFT code, with the screening's full dependence on frequency and without spin–orbit coupling or phonons."], "by_quantity": ["band gap, least direct gap: G₀W₀ from PBE"], "in_general": "One step of many-body perturbation theory corrects a starting functional's band edges for screened exchange and correlation. Excitons, phonons and spin–orbit coupling, which usually lower absorption edges, are left out. Started from r²SCAN it averaged 0.1 eV above 24 simple solids' measured gaps, and started from HSE06 0.3, scattering by 0.2. From r²SCAN, shallow filled d levels left gaps too narrow, by 1.4 eV in CuCl and 0.5 in ZnO, probably partly because our basis is incomplete. The DFT code calculates the quasiparticle levels. Our own scripts extrapolate them in plane waves and k-points, interpolate the corrections onto the crystal's denser bands, and for heavy atoms may estimate spin–orbit coupling from its effect in r²SCAN.", "caveats": ["One step of GW depends on its start. From PBE it usually leaves gaps too narrow, most with shallow filled d levels, or where it more than doubles PBE's gap.", "It is sometimes given in P3, a subgroup of this structure's P3m1."]}, "notes": ["G₀W₀ from PBE, by the DFT code, on the structure that r²SCAN+rVV10 relaxed in the DFT code, with the screening's full dependence on frequency and without spin–orbit coupling or phonons."], "values": {"band_gap_by_G₀W₀_from_PBE_in_eV": 1.71, "least_direct_gap_by_G₀W₀_from_PBE_in_eV": 1.75, "excess_of_the_least_direct_gap_over_the_band_gap_by_G₀W₀_from_PBE_in_eV": 0.03}, "structure": {"cell": {"a": 4.357, "c": 7.012}, "sites": [["Bi", "1a", 0, 0, 0], ["Te", "1b", "1/3", "2/3", 0.2426], ["I", "1c", "2/3", "1/3", 0.7005]], "relaxed_in": "r²SCAN+rVV10", "starting_structure": "a calculated one from the Materials Project"}, "notes_on_the_results": {"notes": ["Band gap by G₀W₀: 1.71 eV, indirect, from a point near k = (0.04, 0.02, 0.48) to A. At their nearest, the two edges' k-points lie 0.10 Å⁻¹ apart. The least direct gap is 1.75 eV, at A. Here k is in the reciprocal axes of the conventional cell.", "In PBE, G₀W₀'s two edge states lie 1.24 eV apart. With bare exact exchange in place of PBE's exchange and correlation they would lie 5.3 eV apart, so screening takes back 3.6 eV. The quasiparticles' weights Z are 0.75 at the top and 0.77 at the bottom.", "Convergence: 144 k-points, with the screening and the empty bands cut off at 100 eV, give an unconverged 1.66 eV. Extrapolating the mesh, from 72 and 144 points, changes that by +0.01 eV. Extrapolating the basis, by runs with harder PAW files and cutoffs of up to 260 eV on a coarser mesh, and by a remainder that is fitted to higher cutoffs in small cells, changes it by +0.04 eV. The numerical error is about ±0.05 eV, mostly from the basis.", "Spin–orbit coupling narrows r²SCAN's gap by 1.14 eV."], "on_the_method": {"caveats": ["The numerical error is about ±0.05 eV, mostly from the basis."], "uncertainty_of_the_calculation": {"band gap": "0.05 eV"}}}, "run_times": {"this_calculation": ["G₀W₀@PBE quasiparticle energies with their ground state, 5 runs (3 atoms): from 6 s (2×2×2 k-mesh, 286 bands, 100 eV screening cutoff) to 2.0 min (2×2×2 k-mesh, 1,126 bands, 260 eV screening cutoff) on 4 vCPUs (AMD EPYC), summing to 4.6 min.", "G₀W₀@PBE quasiparticle energies with their ground state (3 atoms, 144 k-points, 286 bands, 100 eV screening cutoff): 2.9 min on 16 vCPUs (AMD EPYC).", "r²SCAN+rVV10 single point with band energies (3 atoms, 108 k-points, bands at 26 k-points): 18 s on 4 vCPUs (Intel Xeon).", "r²SCAN single point, 2 runs (3 atoms): 6 s (108 k-points) and 10 s (450 k-points) on 4 vCPUs (Intel Xeon).", "r²SCAN single point with band energies, 8 runs (3 atoms, 108 k-points): from 6 s (bands at 3 k-points) to 16 s (bands at 10 k-points) on 4 vCPUs (Intel Xeon), summing to 84 s.", "r²SCAN+SOC single point with band energies (3 atoms, 108 k-points, with a search for the band edges over many further k-points): 1.8 min on 16 vCPUs (Intel Xeon).", "r²SCAN+SOC single point with band energies (3 atoms, 108 k-points, bands at 8 k-points): 44 s on 4 vCPUs (Intel Xeon).", "Together these used 1.7 vCPU-hours."]}}